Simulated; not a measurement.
{"formula": "C5H12Br3Cu2N", "space_group": "P-1", "property": "electric field gradients and quadrupole couplings", "method": {"name": "r²SCAN+rVV10", "program": "dft", "known_error": "In our tests on 74 crystals, 83 quadrupole couplings of various elements lay typically 10% from the measured ones, and within 25% four times in five, though small ones can be far off."}, "notes": ["The gradients are for atoms at rest. Vzz is the tensor's principal value of largest size. A coupling is the size of eQVzz/h, for the isotope's tabulated quadrupole moment Q (Stone, IAEA, INDC(NDS)-0833, 2021). A site's number counts its element's sites in the structure's order.", "Our tests had no ²H, and no ¹⁴N in a molecule. Where water or a CH₃, NH₃ or NH₄ group turns, a measured coupling is an average, and can be far smaller.", "The remaining notes are on the crystal's structure and ground state.", "r²SCAN binds monovalent Cu in halides too weakly against divalent Cu and the metal, by 0.3 to 0.5 eV for each Cu atom in our tests against measurement. So it makes the real CuCl, CuBr and CuI unstable, and halides with less Cu too stable.", "r²SCAN+rVV10 puts Cu's and Ag's filled d levels too high, so such a compound's gap is typically 0.6 to 1.1 eV too narrow, and can close."], "caution": "Some of these results are doubtful; see the notes after them.", "values": {"sites": {"N": {"Vzz_1e21_V_per_m2": -1.14, "asymmetry": 0.9, "isotope": "14N", "quadrupole_coupling_size_MHz": 0.562, "highest_NQR_line_MHz": 0.548}, "H1": {"Vzz_1e21_V_per_m2": 2.7, "asymmetry": 0.01, "isotope": "2H", "quadrupole_coupling_size_MHz": 0.187, "highest_NQR_line_MHz": 0.141}, "H2": {"Vzz_1e21_V_per_m2": 2.7, "asymmetry": 0.07, "isotope": "2H", "quadrupole_coupling_size_MHz": 0.186, "highest_NQR_line_MHz": 0.143}, "H3": {"Vzz_1e21_V_per_m2": 2.65, "asymmetry": 0.06, "isotope": "2H", "quadrupole_coupling_size_MHz": 0.183, "highest_NQR_line_MHz": 0.14}, "H4": {"Vzz_1e21_V_per_m2": 2.96, "asymmetry": 0.02, "isotope": "2H", "quadrupole_coupling_size_MHz": 0.205, "highest_NQR_line_MHz": 0.154}, "H5": {"Vzz_1e21_V_per_m2": 2.69, "asymmetry": 0.01, "isotope": "2H", "quadrupole_coupling_size_MHz": 0.186, "highest_NQR_line_MHz": 0.14}, "H6": {"Vzz_1e21_V_per_m2": 2.68, "asymmetry": 0.01, "isotope": "2H", "quadrupole_coupling_size_MHz": 0.185, "highest_NQR_line_MHz": 0.139}, "H7": {"Vzz_1e21_V_per_m2": 2.63, "asymmetry": 0.07, "isotope": "2H", "quadrupole_coupling_size_MHz": 0.182, "highest_NQR_line_MHz": 0.139}, "H8": {"Vzz_1e21_V_per_m2": 2.86, "asymmetry": 0.01, "isotope": "2H", "quadrupole_coupling_size_MHz": 0.197, "highest_NQR_line_MHz": 0.148}, "H9": {"Vzz_1e21_V_per_m2": 2.73, "asymmetry": 0.01, "isotope": "2H", "quadrupole_coupling_size_MHz": 0.188, "highest_NQR_line_MHz": 0.142}, "H10": {"Vzz_1e21_V_per_m2": 2.69, "asymmetry": 0.07, "isotope": "2H", "quadrupole_coupling_size_MHz": 0.186, "highest_NQR_line_MHz": 0.143}, "H11": {"Vzz_1e21_V_per_m2": 2.7, "asymmetry": 0.01, "isotope": "2H", "quadrupole_coupling_size_MHz": 0.187, "highest_NQR_line_MHz": 0.14}, "H12": {"Vzz_1e21_V_per_m2": 2.76, "asymmetry": 0.01, "isotope": "2H", "quadrupole_coupling_size_MHz": 0.191, "highest_NQR_line_MHz": 0.144}, "Cu1": {"Vzz_1e21_V_per_m2": 5.17, "asymmetry": 0.62, "Vzz_axis": "at 76° to its shortest bond (to Br)", "isotope": "63Cu", "quadrupole_coupling_size_MHz": 27.5, "highest_NQR_line_MHz": 14.6}, "Cu2": {"Vzz_1e21_V_per_m2": 3.71, "asymmetry": 0.99, "isotope": "63Cu", "quadrupole_coupling_size_MHz": 19.8, "highest_NQR_line_MHz": 11.4}, "C1": {"Vzz_1e21_V_per_m2": 4.01, "asymmetry": 0.11}, "C2": {"Vzz_1e21_V_per_m2": 0.78, "asymmetry": 0.98}, "C3": {"Vzz_1e21_V_per_m2": -0.78, "asymmetry": 0.29}, "C4": {"Vzz_1e21_V_per_m2": 4.24, "asymmetry": 0.18}, "C5": {"Vzz_1e21_V_per_m2": 0.67, "asymmetry": 0.99}, "Br1": {"Vzz_1e21_V_per_m2": 18.5, "asymmetry": 0.49, "isotope": "79Br", "quadrupole_coupling_size_MHz": 138, "highest_NQR_line_MHz": 71.9}, "Br2": {"Vzz_1e21_V_per_m2": -15.5, "asymmetry": 0.41, "isotope": "79Br", "quadrupole_coupling_size_MHz": 116, "highest_NQR_line_MHz": 59.4}, "Br3": {"Vzz_1e21_V_per_m2": -12.9, "asymmetry": 0.67, "isotope": "79Br", "quadrupole_coupling_size_MHz": 96.2, "highest_NQR_line_MHz": 51.5}}}, "structure": {"cell": {"a": 6.245, "b": 8.168, "c": 10.488, "alpha": 74.66, "beta": 88.91, "gamma": 84.34}, "sites": [["N", "2i", 0.1877, 0.271, 0.2285], ["H", "2i", 0.0456, 0.1702, 0.5529], ["H", "2i", 0.0556, 0.8654, 0.6682], ["H", "2i", 0.0714, 0.647, 0.6685], ["H", "2i", 0.1035, 0.3075, 0.1405], ["H", "2i", 0.1971, 0.4508, 0.473], ["H", "2i", 0.2627, 0.071, 0.4819], ["H", "2i", 0.2292, 0.5249, 0.2173], ["H", "2i", 0.2762, 0.1575, 0.2279], ["H", "2i", 0.3887, 0.2983, 0.5711], ["H", "2i", 0.4387, 0.4164, 0.1462], ["H", "2i", 0.4353, 0.7541, 0.6307], ["H", "2i", 0.4481, 0.5346, 0.6404], ["Cu", "2i", -0.0287, 0.881, 0.1073], ["Cu", "2i", 0.4479, 0.1277, 0.9002], ["C", "2i", 0.0366, 0.2366, 0.3429], ["C", "2i", 0.1609, 0.1913, 0.472], ["C", "2i", 0.2999, 0.3323, 0.4778], ["C", "2i", 0.3327, 0.4058, 0.231], ["C", "2i", 0.4541, 0.3613, 0.3612], ["Br", "2i", 0.1962, 0.3739, 0.8962], ["Br", "2i", 0.2759, 0.8637, 0.9116], ["Br", "2i", 0.266, 0.8506, 0.2644]], "relaxed_in": "r²SCAN+rVV10", "starting_structure": "a measured one from the Crystallography Open Database"}, "ground_state": {"method": "r²SCAN+rVV10", "program": "dft", "energy_above_hull_meV_per_atom": 60, "magnetic_order": "none"}, "notes_on_the_results": {"notes": ["By Löwdin's projections, Cu1's d orbitals hold 9.90 electrons, and dxy + dx²−y² − (dxz + dyz)/2 − dz² is 0.00, with z along the axis of Vzz; Cu2's d orbitals hold 9.90 electrons, and dxy + dx²−y² − (dxz + dyz)/2 − dz² is 0.00, with z along the axis of Vzz. These counts move charge from anions to cations, so they compare only between sites with like neighbours, and to about 0.03 electron. A positive imbalance makes Vzz more positive, but uneven p orbitals, which aren't counted, often outweigh it.", "Where the asymmetry is near 1, Vzz's sign and axis say little."]}, "run_times": {"this_property": ["r²SCAN+rVV10 single point with electric field gradients (46 atoms, 72 k-points): 22 s on 16 vCPUs (AMD EPYC).", "r²SCAN+rVV10 single point (46 atoms, 72 k-points): 26 s on 16 vCPUs (AMD EPYC).", "Together these used 13 vCPU-minutes."]}}